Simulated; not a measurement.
{"formula": "Ga4SbAs3", "space_group": "P-43m", "property": "barrier to an atom's migration", "of": {"atom": "As", "mechanism": "interstitial", "path": "the easiest that leads in all three directions"}, "method": {"name": "r²SCAN+rVV10 in a supercell, on paths from nudged elastic bands in the learned potential PET-MAD", "program": "The DFT code, with UPET 0.3.1 and ASE 3.30 for the paths", "known_error": "For insulators' own interstitials we have compared only four barriers with measurements, and plain r²SCAN was 0.2 to 0.4 eV too low for F in three fluorites, and 0.06 for Ag in AgBr."}, "notes": ["The barrier is the least energy, above the lowest form of one isolated interstitial, at which the hops that were found join into one network in three directions. The energy to make the interstitial, its binding to other defects, and zero-point motion are left out.", "The supercell has 64 atoms and repeats every 11.5 Å, with the crystal's lattice held. The supercell is neutral, but its interstitial may pass charge to the crystal's bands, and a real one may be charged.", "The potential's own values, the hops' lengths and the size corrections come from structures that the learned potential PET-MAD relaxed and DFT didn't. The potential was trained on r²SCAN.", "Each energy has its own size correction, for the strain between the defect and its periodic copies, which the potential finds in a cell of 256 atoms.", "For such a defect a potential can be much farther from DFT than for a simple ion in a salt.", "Fixed settings of the search for hops, unless a run says otherwise: BFGS relaxes the defect's forms to 0.015 eV/Å or for 150 steps, whichever comes first. A band starts with 5 to 9 images between its ends, and has springs of 1 eV/Å² and the improved tangent. FIRE moves it to 0.3 eV/Å or for 25 steps, and then, with its top image climbing and looser limits for the others, to 0.04 eV/Å or for 80 steps. A band that passes a resting place is split there. A top image that hasn't settled is then moved on its own, by BFGS. A hop is given up if its ends relax to other places, if over 0.12 eV/Å is left on its top image, or if an atom jumps over 2.2 Å between images. In a larger cell BFGS relaxes each form and saddle to 0.01 eV/Å or for 110 steps, with a saddle kept from moving along its band. Any band still running 120 minutes into the search is stopped, and so is any relaxation at 180 minutes.", "Fixed settings of DFT's correction of a hop: it takes up to 10 quasi-Newton steps, which start from the potential's force constants and move no atom over 0.2 Å. They end once the next is predicted to change the energy by under 0.02 eV, or 0.06 after the last that is allowed, and that change is added. A saddle whose first forces reach 0.15 eV/Å (rms) is also tested by a step off it, if any step is left.", "The values leave out spin–orbit coupling.", "The remaining notes are on the crystal's structure and ground state.", "The ground state's two gaps alone don't show whether spin–orbit coupling has inverted the bands.", "With spin–orbit coupling a gap in r²SCAN+rVV10 is usually too narrow, unless the bands are inverted, so it needn't be nearer the real one than the gap without."], "caution": "Some of these results are doubtful; see the notes after them.", "structure": {"cell": {"a": 5.764}, "sites": [["Ga", "4e", 0.2584, 0.2584, 0.2584], ["Sb", "1a", 0, 0, 0], ["As", "3c", 0, 0.5, 0.5]], "relaxed_in": "r²SCAN+rVV10", "starting_structure": "an ordered model of a disordered alloy, made by putting other elements into a structure from the Materials Project or the Crystallography Open Database and relaxing it with the learned potential PET-OMat"}, "values": {"barrier_in_all_three_directions_eV": 0.62, "hops_calculated_in_DFT": [{"between": "form A and form C", "atoms_move_by_Å": [1.26, 1.26], "saddle_above_the_lowest_form_eV": 0.62}], "energy_above_the_lowest_form_eV": {"form A": 0.0, "form C": 0.59}, "neighbours_of_the_atom_that_moves_farthest": {"at_the_limiting_saddle": "3 Ga at 2.40 to 2.59 Å and 1 As at 2.45 Å", "nearest_other_atom_there": "Ga at 3.47 Å", "nearest_Ga_there_had_they_not_moved": "2.22 to 2.48 Å"}, "size_correction_in_the_barrier_eV": 0.03, "by_the_learned_potential_alone": {"barrier_in_all_three_directions_eV": 0.74, "energies_along_the_limiting_hop_without_size_correction_eV": [0.01, 0.07, 0.16, 0.32, 0.56, 0.7, 0.64], "limiting_hop_bows_by_Å": 0.0}}, "ground_state": {"method": "r²SCAN+rVV10", "program": "dft", "energy_above_hull_meV_per_atom": 29, "magnetic_order": "none"}, "notes_on_the_results": {"notes": ["As the potential relaxes it, without DFT, the interstitial can rest in several forms. Form A is a pair of As atoms 2.32 Å apart, in place of one on a site of As. Form B, which is 0.34 eV higher, is at (0.04, 0.18, 0.43), with 1 Ga at 2.30 Å and 1 As at 2.35 Å. Form C, which is 0.64 eV higher, is at (0.36, 0.36, 0.48), with 1 Ga at 2.29 Å and 2 As at 2.44 Å.", "The path also needs 1 other kind of hop, with a lower saddle, which this calculation left to the potential.", "With the interstitial at rest the supercell has an empty level that is no higher than the top of the crystal's valence band, so the interstitial itself is probably charged.", "The supercell's net moment is 1.0 μB with the interstitial at rest, and 0.3 at the saddle. Each was started from one pattern of spins, and other states of the spins or orbitals, which weren't searched, could shift the barrier.", "On the potential's interstitial and saddle, r²SCAN+rVV10 found forces of 0.09 eV/Å (rms). Relaxing them in r²SCAN+rVV10 moved atoms by up to 0.19 Å. That took 1 step for the interstitial and 1 step for the saddle.", "The easiest path takes 0.62 eV, by a calculation that rests partly on structures which only the potential relaxed.", "In the supercell the potential has 0.70 eV for the saddle that limits its own easiest path, and on the same structures, with no atom moved, a second potential, PET-OMat, has 0.61 eV.", "The search follows a limited number of forms and hops, and can miss a lower path. Of 26 candidate hops, 10 were followed to a saddle, and 5 of those proved to be several hops in a row.", "The remaining notes are on the crystal's structure and ground state.", "In r²SCAN+rVV10, a gap as narrow as this crystal's is often half the real one, or less."]}, "run_times": {"this_property": ["The learned potential PET-MAD, relaxations and nudged elastic bands for an interstitial's hops (65 atoms, at least 10 paths, minima and saddles relaxed again with 257 atoms): 14 min on 16 vCPUs (Intel Xeon).", "The learned potential PET-MAD, finite-difference Hessian to precondition DFT's steps, 3 runs (65 atoms): 46 to 56 s each on 4 vCPUs (AMD EPYC), summing to 2.6 min.", "r²SCAN+rVV10 single point, 6 runs (65 atoms, 4 k-points, spin-polarised): 29 to 44 s each on 16 vCPUs (AMD EPYC), summing to 3.7 min.", "Together these used 4.8 vCPU-hours."]}}